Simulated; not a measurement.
{"formula": "Ag2Ga2TeS3", "space_group": "C2", "property": "point defect", "of": {"defect": "Te vacancy"}, "method": {"name": "DD-RSH-CAM supercell at one k-point, with the atoms held where r²SCAN left them after a search in PBEsol, and corrected for its size", "program": "VASP 6.6.1, with our DFT code for the band gap and the permittivities, and pydefect 0.10.1 for the correction", "known_error": "Seven anion vacancies' levels were 0.2 eV from measured ones on average."}, "notes": ["Charges from +2 to −2 were calculated, in a supercell of 48 atoms whose images lie 10.7 Å apart. There, at one mean-value k-point, away from Γ, VASP relaxed 14 defect structures with PBEsol, and then, with r²SCAN, the best at each charge that the defect held. A relaxation stops, often at its first step in the second functional, once it is predicted to gain under 4 meV more in the first or 8 meV in the second, and that gain is counted. One that runs out of steps may have up to 50 meV left. The size correction (after Kumagai and Oba) uses a static permittivity of 9.7 to 10.4 by axis.", "Only the nearest neighbours are listed, so longer bonds may be left out.", "The remaining notes are on the crystal's structure and ground state.", "r²SCAN puts Cu's and Ag's filled d levels too high, so such a compound's gap is typically 0.6 to 1.1 eV too narrow, and can close."], "values": {"host_band_gap_eV": 2.33, "stable_charges": [2, 0, -1, -2], "transition_levels": [{"charges": "+2/0", "above_valence_band_eV": 1.26, "below_conduction_band_eV": 1.07}, {"charges": "0/-1", "above_valence_band_eV": 1.5, "below_conduction_band_eV": 0.83}, {"charges": "-1/-2", "above_valence_band_eV": 1.96, "below_conduction_band_eV": 0.36}]}, "structure": {"cell": {"a": 12.124, "b": 5.797, "c": 6.044, "beta": 117.53}, "sites": [["Ag", "4c", 0.143, 0, 0.8735], ["Ga", "4c", 0.1292, 0.4557, 0.3928], ["Te", "2a", 0, 0.703, 0], ["S", "2b", 0, 0.2462, 0.5], ["S", "4c", 0.2492, 0.7123, 0.7033]], "relaxed_in": "r²SCAN", "starting_structure": "a calculated one, made by putting other elements into a structure from the Materials Project or the Crystallography Open Database and relaxing it with the learned potential PET-OMat"}, "ground_state": {"method": "r²SCAN", "program": "our DFT code", "energy_above_hull_meV_per_atom": 25, "magnetic_order": "none"}, "notes_on_the_results": {"notes": ["VASP then ran DD-RSH-CAM on five of the defect's structures and on the perfect cell, with the atoms held. Those are the states that were stable in r²SCAN or might become so, and the hybrid hasn't tested any other charge. The valence-band top is the perfect cell's highest level, moved by r²SCAN's step from its k-point to the true top, and the gap of 2.3 eV is DD-RSH-CAM's by our DFT code. These values leave out spin–orbit coupling, which narrows the ground state's gap by 0.02 eV. DD-RSH-CAM's share of exact exchange falls from 100% at short range to 14% at long range, which is the inverse of the crystal's electronic permittivity, and is half way between at 0.4 Å.", "As the Fermi level rises through the gap, the defect's charge goes from +2 to 0, then −1, then −2. (+2/0) lies 1.26 eV above the valence-band top and 1.07 eV below the conduction-band bottom. It takes more than one electron at once (negative U), and there the charge +1 lies 0.67 eV higher. (0/−1) lies 1.50 eV above the valence-band top and 0.83 eV below the conduction-band bottom. (−1/−2) lies 1.96 eV above the valence-band top and 0.36 eV below the conduction-band bottom.", "Counting from the valence-band top, the study from r²SCAN's energies, in HSE06's gap of 1.9 eV, has (+2/0) at 0.76 eV; (0/−1) at 1.23 eV; (−1/−2) at 1.65 eV. That puts (+2/0) 1.15 eV, (0/−1) 0.68 eV and (−1/−2) 0.26 eV below HSE06's conduction-band bottom.", "At a charge of +2, its 2 nearest Ga (at first 2.59 Å away) move about 0.7 Å outwards, and its 2 nearest Ag (at first 2.79 Å away) move about 0.4 Å outwards. At a charge of 0, one Ag atom nearby moves 1.8 Å towards the site, and then has 1 S at 2.63 Å, 2 Ag at 2.70 to 3.01 Å and 2 Ga at 2.78 Å, while one other Ag atom moves 1.8 Å towards the site. At a charge of −1, with one unpaired electron and 40% of the atoms' spin on two Ga, one Ag atom nearby moves 1.7 Å towards the site, and then has 2 Ga at 2.67 to 2.87 Å, 2 S at 2.68 to 3.14 Å and 2 Ag at 2.73 to 3.01 Å, while one other Ag atom moves 1.7 Å towards the site. At a charge of −2, one Ag atom nearby moves 1.7 Å towards the site, and then has 2 Ga at 2.60 to 2.86 Å, 2 S at 2.70 to 3.15 Å and 2 Ag at 2.75 to 3.01 Å, while one other Ag atom moves 1.7 Å towards the site."]}, "run_times": {"this_property": ["Our DFT code, r²SCAN DFPT permittivity and Born charges with their ground state (8 atoms, 120 k-points, 8×8×8 k-mesh for the density and further k-points of its own for the field's response): 1.8 min on 16 vCPUs (AMD EPYC).", "Our DFT code, RPA@r²SCAN dielectric matrix at one q-point with its ground state (8 atoms, 4 k-points, 786 empty bands, 150 eV screening cutoff): 9 s on 16 vCPUs (AMD EPYC).", "Our DFT code, DD-RSH-CAM single point (8 atoms, 75 k-points): 92 s on 16 vCPUs (AMD EPYC).", "Our DFT code, DD-RSH-CAM's screened stand-in single point with band energies (8 atoms, 75 k-points, bands at 3 k-points): 2.9 min on 16 vCPUs (Intel Xeon).", "Our DFT code, r²SCAN single point (8 atoms, 60 k-points): 7 s on 4 vCPUs (Intel Xeon).", "Our DFT code, HSE06 single point with band energies (8 atoms, 75 k-points, bands at 3 k-points): 1.9 min on 16 vCPUs (Intel Xeon).", "Our DFT code, r²SCAN single point with band energies (8 atoms, 5×5×5 k-mesh, bands at 4 k-points): 16 s on 4 vCPUs (Intel Xeon).", "Our DFT code, r²SCAN DFPT Γ-point phonons, permittivity and Born charges with their ground state (8 atoms, 120 k-points, 8×8×8 k-mesh for the density and further k-points of its own for the field's response): 99 s on 16 vCPUs (AMD EPYC).", "pydefect, finite-size charge corrections, 22 runs: 1 to 3 s each on 4 vCPUs (AMD EPYC), summing to 49 s.", "Its runs, timed or not, include those on the perfect crystal, and the semilocal search for the defect's structures."]}}